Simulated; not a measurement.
{"formula": "Li2BeSiO4", "space_group": "C222_1", "property": "spin–orbit splittings at the band edges", "method": {"name": "r²SCAN with spin–orbit coupling", "program": "dft", "known_error": "In our tests on 11 semiconductors with no atom heavier than tellurium, r²SCAN's split-off energies were typically 5% under the measured ones (in Carrier and Wei, arXiv:cond-mat/0403409), while its gaps are usually too narrow, and its spin splittings have had only one test against measurement (Sakano et al., arXiv:1205.3005)."}, "notes": ["The bands, and so the gap, were made self-consistent with spin–orbit coupling, with no atom moved.", "The remaining notes are on the crystal's structure and ground state.", "A real form can lie above another if it is made at high pressure or temperature. DFT can also misrank two forms, as r²SCAN puts rutile above anatase, and hcp Co above bcc.", "The gap in r²SCAN is typically 20 to 30% too narrow, by our tests."], "values": {"r²SCAN_gap_without_the_coupling_eV": 6.58, "r²SCAN_gap_with_the_coupling_eV": 6.58, "valence_top_at": "Γ", "conduction_bottom_at": "Γ", "valence_spin_splitting_meV": 0, "valence_spin_splitting_coefficient_α_eV_Å": "under 0.05", "conduction_spin_splitting_meV": 0, "conduction_spin_splitting_coefficient_α_eV_Å": "under 0.05"}, "structure": {"cell": {"a": 6.842, "b": 6.903, "c": 6.091}, "sites": [["Li", "4a", 0.1819, 0, 0], ["Li", "4b", 0, 0.3035, 0.25], ["Be", "4a", 0.8193, 0, 0], ["Si", "4b", 0, 0.68, 0.25], ["O", "8c", 0.0307, 0.1861, 0.5332], ["O", "8c", 0.1868, 0.466, 0.7808]], "relaxed_in": "r²SCAN", "starting_structure": "a calculated one from the Materials Project"}, "ground_state": {"method": "r²SCAN", "program": "dft", "energy_above_hull_meV_per_atom": 7, "magnetic_order": "none"}, "notes_on_the_results": {"notes": ["Without the coupling, neither edge is a threefold level that lies clear of the other bands, so no split-off energy is given.", "Spins at the valence edge: the band's two branches lie within 1 meV of each other. Near Γ they have no splitting that is linear in k, or one with a coefficient under 0.05 eV Å.", "Spins at the conduction edge: the band's two branches lie within 1 meV of each other. Near Γ they have no splitting that is linear in k, or one with a coefficient under 0.05 eV Å.", "The remaining notes are on the crystal's structure and ground state.", "The crystal lies 7 meV per atom above another structure of this formula, one from the Materials Project in space group Pc."]}, "run_times": {"this_property": ["r²SCAN+SOC single point with band energies (16 atoms, 72 k-points, with a search for the band edges over many further k-points): 25 s on 16 vCPUs (AMD EPYC)."]}}